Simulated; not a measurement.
{"formula": "NpCl5", "space_group": "I4/m", "property": "altermagnetism and spin splitting", "method": {"name": "r²SCAN+rVV10", "program": "dft", "known_error": "Its classing of a given order agreed with a second analysis for all 137 antiferromagnets in our tests, so it is as sure as the calculated order and structure."}, "notes": ["These values belong to the calculated collinear order, which may well not be the real one, and another order would have others.", "The values leave out spin–orbit coupling.", "The remaining notes are on the crystal's structure and ground state.", "A partly filled 5f shell has several states in r²SCAN, and a calculation can end in one that is up to 0.1 eV per atom above the lowest, with another gap and another ranking of the magnetic orders.", "The moments on neptunium are the spins alone, without the orbital moment, which opposes the spin and is usually as large or larger. The real moments on neptunium, and their order, may be quite different, or they may vanish.", "r²SCAN puts the filled 5f levels of neptunium too high and the empty ones too low, so the real gap may be much wider than r²SCAN's, as it was by 1.5 to 2 eV in our tests of three dioxides.", "r²SCAN+rVV10 can choose the wrong magnetic order, or give one to a crystal that really has none."], "caution": "The crystal's structure or ground state is in some doubt; see the notes after the results.", "structure": {"cell": {"a": 8.041, "c": 5.356}, "sites": [["Np", "2a", 0, 0, 0], ["Cl", "2b", 0, 0, 0.5], ["Cl", "8h", 0.0845, 0.2935, 0]], "relaxed_in": "r²SCAN+rVV10", "starting_structure": "a calculated one from the Alexandria database"}, "values": {"is_altermagnet": false, "largest_spin_moment_within_a_sphere_μB": 2.14}, "ground_state": {"method": "r²SCAN+rVV10", "program": "dft", "energy_above_hull_meV_per_atom": 36, "magnetic_order": "antiferromagnetic"}, "notes_on_the_results": {"notes": ["In the calculated order, spins are opposed in all of the Np–Np pairs at 5.36 Å and in half at 6.29 Å. The real crystal's pattern can be another.", "It isn't an altermagnet, since a translation takes one spin's atoms to the other's, which makes the two spins' bands the same at every k-point. None of the orders that were searched is one.", "The remaining notes are on the crystal's structure and ground state.", "In its magnetic order, a distortion strains the crystal by up to 0.2%, which is averaged out in the structure that is given."]}}